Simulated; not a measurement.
{"formula": "CaAsP", "space_group": "Cc", "property": "band gap under pressure", "method": {"name": "r²SCAN, from cells of slightly less and more volume with the shape and atoms relaxed, at 0 K", "program": "dft", "known_error": "In our tests of r²SCAN on nine mostly stiff crystals without moments, the gap's dE/d ln V was on average 1.0 eV from the measured one and its dE/dP 7 meV per GPa, though a soft crystal's error per GPa can be many times that."}, "caution": "Some of these results are doubtful; see the notes after them.", "values": {"gap_slope_with_pressure_meV_per_GPa": -44.1, "gap_slope_with_log_volume_eV": 1.85, "least_direct_gap_slope_with_log_volume_eV": 0.89, "hydrostatic_bulk_modulus_GPa": 41.9}, "structure": {"cell": {"a": 5.522, "b": 9.566, "c": 5.722, "beta": 114.78}, "sites": [["Ca", "4a", 0, 0.1322, 0], ["As", "4a", 0.0945, 0.3928, 0.7265], ["P", "4a", 0.4071, 0.1086, 0.7756]], "relaxed_in": "r²SCAN", "starting_structure": "a calculated one from the Alexandria database"}, "ground_state": {"method": "r²SCAN", "program": "dft", "energy_above_hull_meV_per_atom": 69, "band_gap_eV": 0.69, "magnetic_order": "none"}, "notes_on_the_results": {"notes": ["With 2% less and more volume (steps of 0.02 in ln V), and the shape and atoms relaxed, the pressure changes by +0.88 and −0.80 GPa, which is a bulk modulus of 41.9 GPa. Each 1% of volume changes a by 0.14%, b by 0.36% and c by 0.35%, and the angles too.", "The r²SCAN gap changes by −38 meV when squeezed and by +36 meV when stretched, so dE/d ln V is 1.85 eV and dE/dP is −44.1 meV per GPa.", "The least direct gap changes by −19 meV when squeezed and by +17 meV when stretched, so its dE/d ln V is 0.89 eV and its dE/dP is −21.3 meV per GPa.", "A slope of under 1 eV in the volume is within the method's error, so even its sign is unsure.", "The remaining notes are on the crystal's structure and ground state.", "At its size, the gap in r²SCAN is typically 20 to 40% too narrow, by our tests, and can be under half the real one."]}, "run_times": {"this_property": ["r²SCAN relaxation in a fixed cell, 7 runs (6 atoms, 294 k-points): from 14 s (3 steps) to 27 s (4 steps) on 16 vCPUs (Intel Xeon), summing to 2.2 min.", "r²SCAN single point with band energies, 3 runs (6 atoms): from 11 s (180 k-points, bands at 70 k-points) to 12 s (180 k-points, bands at 84 k-points) on 4 vCPUs (AMD EPYC), summing to 35 s.", "Together these used 38 vCPU-minutes."]}}